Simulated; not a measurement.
{"material": "amorphous Zr₂Al₂O₇", "defect": "Sn in place of Al", "method": "These results are calculated by density functional theory, in the hybrid HSE06 unless a key names another functional. The film is modelled by 6 periodic cells, with no surface, which were chosen from 8 for a low energy and a wide gap. First the learned potential PET-MAD-S 1.6 quenched them from the melt at about 60 K/ps, with springs to keep hot anions from pairing. r²SCAN then aged each by keeping whichever of over 100 local disturbances lowered it, and r²SCAN+rVV10 relaxed it to zero stress. Plain r²SCAN then relaxed its atoms once more. Each site is a random Al atom of a cell. The film only relaxes about the defect, and isn't melted or annealed with it, so an impurity that was there during growth may be bonded otherwise. Our plane-wave PAW DFT code relaxed each charge at fixed volume and spin, first in r²SCAN (500 eV) from distorted starts and from the neighbouring charges' structures, and then in HSE06 (450 eV) from the best of those, at Γ. Spin–orbit coupling and zero-point motion are left out. Charged cells have Kumagai and Oba's correction, and vertical levels that of Gake et al., both in our own code, with the film's dielectric constants from perturbation theory in r²SCAN, at Γ in one to three of its cells.", "known_error": "In our tests, mostly on vacancies, H and main-group guests in oxides and nitrides, a site's thermodynamic level in HSE06 moved by 0.05 eV in VASP at the same structures (root mean square), by 0.2 in a cell four times as large, and by 0.2 with 60% more starts, which moved a mean of six sites by 0.1. Most hardly moved, and a few by 1 eV or more. Those starts moved HSE06's vertical levels by 0.4 eV, and formation energies in both HSE06 and r²SCAN by 0.2, apart from two sites in Si₃N₄. Where we compared them, HSE06's gaps of such cells lay from about 1.5 eV under measured ones (SiO₂ and AlN) to about 1 over (Nb₂O₅), so whether a level near an edge is in a real film's gap isn't settled.", "check_against_measurements": "In HSE06, eleven vertical levels in amorphous oxides were 0.9 eV from measured absorption, photoemission and detrapping energies (root mean square), which misses our bar of 0.6, though an absorption also has the attraction that these leave out. The error in a change was 1.2 eV, against 2.1 for predicting none. HSE06's thermodynamic levels in two silicate glasses failed against redox potentials in melts: under 80% of pairs were in order, and changes were worse than predicting none. A melt compensates each charge and these cells don't, and the errors follow the defect's charge, by about 1 eV for each unit.", "definitions": "A level is the Fermi level at which two relaxed charges are equal in energy, whatever barrier lies between them. A vertical level keeps the atoms of its first charge, and has no attraction between electron and hole. Each method's edges are its own highest filled and lowest empty levels of the same cell with nothing added. They can be tail states, and they and the film's own traps can lie on the miscoordinated atoms that a fast quench leaves. U is the level at which a charge gains an electron less that at which it loses one. It is given only at sites where every carrier is on or beside the defect, and the spin on the Sn changes in both steps with no bond between anions made or broken, so its mean needn't be the difference of the mean levels. A carrier counts as spread if under about half of it lies in a sphere of 15 atoms' volume. So small a cell can't hold a shallow, hydrogen-like state. A state with no unpaired electron is spin-restricted. Each method has its own state of each charge, which is the lowest that it found, except that one with a spread carrier has to be 0.7 eV lower to count, and one with a carrier trapped elsewhere 0.5 eV. Charges that weren't tried can be lower, as the film itself can trap further carriers. A bond is any contact within 0.45 Å of the covalent radii's sum that no third atom bridges at over 80°. Formation energies have the Fermi level at the method's own valence edge, and exchange atoms with grey Sn and fcc Al. They leave out what the glass itself gained, where undoing the defect shows a gain. If the Sn held all the change, its formal valence would be the charge plus 3.", "charges_tried": ["+1", "0", "−1"], "sites": 6, "levels": [{"charges": "+1/0", "above_valence_edge_in_hse06_ev": {"mean": 3.87, "standard_deviation": 0.7, "sites": 6}, "below_conduction_edge_in_hse06_ev": {"mean": 1.41, "standard_deviation": 0.6, "sites": 6}, "above_valence_edge_by_site_in_hse06_ev": [4.3, 3.41, 3.0, 4.46, 3.34, 4.69], "above_valence_edge_in_r2scan_ev": {"mean": 3.02, "standard_deviation": 0.65, "sites": 6}}, {"charges": "0/−1", "above_valence_edge_in_hse06_ev": {"mean": 3.09, "standard_deviation": 0.29, "sites": 6}, "below_conduction_edge_in_hse06_ev": {"mean": 2.18, "standard_deviation": 0.24, "sites": 6}, "above_valence_edge_by_site_in_hse06_ev": [3.25, 2.9, 2.85, 3.22, 2.79, 3.54], "above_valence_edge_in_r2scan_ev": {"mean": 2.36, "standard_deviation": 0.27, "sites": 6}}, {"charges": "+1/−1", "above_valence_edge_in_hse06_ev": {"mean": 3.48, "standard_deviation": 0.49, "sites": 6}, "below_conduction_edge_in_hse06_ev": {"mean": 1.79, "standard_deviation": 0.41, "sites": 6}, "above_valence_edge_by_site_in_hse06_ev": [3.78, 3.15, 2.92, 3.84, 3.06, 4.11], "above_valence_edge_in_r2scan_ev": {"mean": 2.69, "standard_deviation": 0.46, "sites": 6}}], "vertical_levels": [{"from_charge": "+1", "to_charge": "0", "above_valence_edge_in_hse06_ev": {"mean": 4.69, "standard_deviation": 0.15, "sites": 2}, "below_conduction_edge_in_hse06_ev": {"mean": 0.33, "standard_deviation": 0.21, "sites": 2}, "above_valence_edge_by_site_in_hse06_ev": [null, null, 4.58, null, 4.8, null], "notes_on_hse06": ["At 4 of the 6 sites there is no value, as a carrier lay away from the defect, the orbital nearest the gap wasn't the defect's, the changed state wasn't found on it, or a calculation failed. The mean leaves such sites out."]}, {"from_charge": "0", "to_charge": "+1", "above_valence_edge_in_hse06_ev": {"mean": 2.07, "standard_deviation": 0.68, "sites": 6}, "below_conduction_edge_in_hse06_ev": {"mean": 3.21, "standard_deviation": 0.59, "sites": 6}, "above_valence_edge_by_site_in_hse06_ev": [2.39, 1.52, 1.56, 2.28, 1.45, 3.19]}, {"from_charge": "0", "to_charge": "−1", "above_valence_edge_in_hse06_ev": {"mean": 4.56, "standard_deviation": 0.42, "sites": 6}, "below_conduction_edge_in_hse06_ev": {"mean": 0.71, "standard_deviation": 0.33, "sites": 6}, "above_valence_edge_by_site_in_hse06_ev": [4.81, 4.3, 4.13, 4.59, 4.27, 5.25]}, {"from_charge": "−1", "to_charge": "0", "above_valence_edge_in_hse06_ev": {"mean": 1.67, "standard_deviation": 0.21, "sites": 6}, "below_conduction_edge_in_hse06_ev": {"mean": 3.6, "standard_deviation": 0.21, "sites": 6}, "above_valence_edge_by_site_in_hse06_ev": [1.76, 1.56, 1.58, 1.88, 1.35, 1.89]}], "u_by_charge_in_hse06_ev": {"0": {"mean": -0.78, "standard_deviation": 0.43, "sites": 6}}, "states_in_hse06": [{"charge": "+1", "sites_where_it_is_the_lowest_of_the_charges_tried_somewhere_in_the_gap": 6, "sites_by_unpaired_electrons": {"0": 6}, "bonds_of_the_added_Sn": {"O": {"mean_number": 5.3, "mean_length_angstrom": 2.05}}, "formation_energy_in_r2scan_ev": {"mean": 2.67, "standard_deviation": 0.52, "sites": 6}}, {"charge": "0", "sites_by_where_its_carriers_lie": {"on or beside the defect": 6}, "sites_where_it_is_the_lowest_of_the_charges_tried_somewhere_in_the_gap": 0, "sites_by_unpaired_electrons": {"1": 6}, "sites_by_element_with_most_spin": {"Sn": 6}, "spin_on_the_added_Sn_where_the_state_has_unpaired_electrons": {"mean": 0.41, "standard_deviation": 0.04, "sites": 6}, "bonds_of_the_added_Sn": {"O": {"mean_number": 4.3, "mean_length_angstrom": 2.1}}, "formation_energy_in_r2scan_ev": {"mean": 5.69, "standard_deviation": 0.38, "sites": 6}}, {"charge": "−1", "sites_by_where_its_carriers_lie": {"on or beside the defect": 6}, "sites_where_it_is_the_lowest_of_the_charges_tried_somewhere_in_the_gap": 6, "sites_by_unpaired_electrons": {"0": 6}, "bonds_of_the_added_Sn": {"O": {"mean_number": 3.8, "mean_length_angstrom": 2.19}, "Al": {"mean_number": 0.2, "mean_length_angstrom": 2.89}, "Zr": {"mean_number": 0.2, "mean_length_angstrom": 3.06}}, "formation_energy_in_r2scan_ev": {"mean": 8.05, "standard_deviation": 0.57, "sites": 6}}], "film": {"cells": 6, "atoms_in_a_cell": {"Al": 20, "O": 70, "Zr": 20}, "atoms_of_all_its_cells_by_number_of_bonds_in_r2scan": {"Al": {"4": 47, "5": 56, "6": 17}, "O": {"2": 7, "3": 295, "4": 111, "5": 7}, "Zr": {"5": 6, "6": 38, "7": 58, "8": 18}}, "density_in_r2scan_rvv10_g_per_cm3": 4.6, "static_dielectric_constant_in_r2scan": 15.85, "electronic_dielectric_constant_in_r2scan": 3.96, "gap_in_hse06_ev": 5.27, "gap_in_r2scan_ev": 4.08, "cells_found_to_trap_one_hole_stably_with_nothing_added_in_hse06": "6 of 6", "level_of_that_hole_above_valence_edge_in_hse06_ev": {"mean": 0.92, "standard_deviation": 0.11, "sites": 6}, "cells_found_to_trap_one_electron_stably_with_nothing_added_in_hse06": "6 of 6", "level_of_that_electron_above_valence_edge_in_hse06_ev": {"mean": 4.69, "standard_deviation": 0.18, "sites": 6}}, "run_times": ["a batch of r²SCAN relaxations in our DFT code, 87 runs (110 atoms): 10 to 654 s each on 16 vCPUs (AMD EPYC).", "a batch of HSE06 relaxations in our DFT code, 36 runs (110 atoms): 38 to 320 s each on 16 vCPUs (AMD EPYC).", "a batch of HSE06 single points in our DFT code, 6 runs (110 atoms): 116 to 179 s each on 16 vCPUs (AMD EPYC)."]}